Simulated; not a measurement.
{"formula": "CaNbO4", "space_group": "P-1", "property": "electronic permittivity and Born charges", "method": {"name": "HSE06 perturbation theory, with the ions held, on the structure from r²SCAN", "program": "dft", "known_error": "In our tests of HSE06 on 19 crystals without moments, the electronic permittivity was typically 2% from the measured one, and at worst 35% too low."}, "notes": ["Those differ slightly, which adds to the error of any difference between the runs, and can by itself fail a check.", "The indices and the reflectance, at normal incidence, hold well below the gap and above the vibrations, and the polarisability is by Clausius and Mossotti's relation. A single permittivity is a mean over directions, and the single index and the reflectance follow from the mean electronic permittivity. The principal indices are listed lowest first, and the birefringence is their spread.", "Tensors have x along a and y in the plane of a and b, and a Born tensor is that of the atom at its site's listed position, with a row for each direction of the field. An element's sites are numbered in the structure's order.", "The structure's stability wasn't tested in HSE06.", "The remaining notes are on the crystal's structure and ground state.", "In a wide-gap oxide of Ti, V, Nb, Ta, Mo or W, the gap in r²SCAN is typically 0 to 15% below the measured edge of absorption, by our tests."], "caution": "Some of these results are doubtful; see the notes after them.", "structure": {"cell": {"a": 5.289, "b": 5.408, "c": 6.408, "alpha": 70.84, "beta": 78.31, "gamma": 83.44}, "sites": [["Ca", "2i", 0.2029, 0.4249, 0.235], ["Nb", "2i", 0.2723, 0.0827, 0.8496], ["O", "2i", 0.0158, 0.8058, 0.9269], ["O", "2i", 0.1766, 0.3476, 0.6175], ["O", "2i", 0.4873, 0.0544, 0.3848], ["O", "2i", 0.4966, 0.7532, 0.041]], "relaxed_in": "r²SCAN", "starting_structure": "a calculated one from the Alexandria database"}, "values": {"electronic_permittivity": 3.53, "refractive_index": 1.88, "principal_refractive_indices": [1.768, 1.89, 1.975], "birefringence": 0.207, "reflectance_below_the_gap": 0.093, "electronic_polarisability_Å3_per_formula_unit": 9.25, "electronic_permittivity_tensor": [[3.54, -0.12, 0.05], [-0.12, 3.17, 0.09], [0.05, 0.09, 3.88]], "born_charges_e": [{"site": "Ca", "mean": 2.54, "tensor": [[2.35, -0.07, 0.11], [-0.21, 2.8, -0.07], [0.25, -0.03, 2.47]]}, {"site": "Nb", "mean": 5.35, "tensor": [[6.03, -0.3, 0.19], [-0.23, 4.25, 0.01], [-0.32, 0.39, 5.76]]}, {"site": "O1", "mean": -2.27, "tensor": [[-2.9, -0.47, 0.9], [-0.4, -2.09, -0.2], [0.98, -0.16, -1.83]]}, {"site": "O2", "mean": -2.0, "tensor": [[-1.45, 0.7, -0.66], [0.7, -1.67, 0.84], [-0.69, 0.84, -2.89]]}, {"site": "O3", "mean": -1.27, "tensor": [[-0.98, 0.58, 0.33], [0.55, -1.23, -0.5], [0.67, -0.92, -1.59]]}, {"site": "O4", "mean": -2.35, "tensor": [[-3.05, -0.45, -0.88], [-0.41, -2.07, -0.07], [-0.89, -0.13, -1.93]]}]}, "ground_state": {"method": "r²SCAN", "program": "dft", "energy_above_hull_meV_per_atom": 67, "magnetic_order": "none"}, "notes_on_the_results": {"notes": ["The field's k-mesh was a little too coarse. So HSE06's response is corrected by two thirds of the change that r²SCAN shows from that mesh to a converged one, since HSE06's electronic permittivity changed by about that share in our tests. Uncorrected, the mean electronic permittivity is 3.51."]}, "run_times": {"this_property": ["HSE06 single point (12 atoms, 18 k-points): 10 s on 16 vCPUs (AMD EPYC).", "HSE06 DFPT permittivity and Born charges with their ground state (12 atoms, 18 k-points): 3.6 min on 16 vCPUs (AMD EPYC).", "r²SCAN DFPT permittivity and Born charges with their ground state (12 atoms, 18 k-points): 21 s on 16 vCPUs (AMD EPYC).", "r²SCAN DFPT permittivity and Born charges with their ground state (12 atoms, 60 k-points, further k-points of its own for the field's response): 11 s on 16 vCPUs (AMD EPYC).", "Together these used 68 vCPU-minutes."]}}